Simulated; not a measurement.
{"title": "First ligand exchange, on hydroxylated α-Al₂O₃(0001), with 5.1 terminal OH and 5.1 bridging OH per nm²: SiH₃(NiPr₂) binds at O–H and loses NiPr₂ as HNiPr₂", "sort": "first ligand exchange", "process": "Steps of this sort occur in a precursor's half-cycle of atomic layer deposition. These molecules and this surface are one of many combinations that were calculated for comparison, and need not be a working process.", "equation": "O–H* + SiH₃(NiPr₂) → O–SiH₃* + HNiPr₂", "notation": "A star marks what is bound to the surface. NiPr₂ is diisopropylamido.", "surface": "hydroxylated α-Al₂O₃(0001), with 5.1 terminal OH and 5.1 bridging OH per nm²", "molecules": ["SiH₃(NiPr₂), (diisopropylamino)silane (DIPAS)", "HNiPr₂, diisopropylamine"], "series": [{"series": "on several surfaces: SiH₃(NiPr₂) binds at X–H and loses NiPr₂ as HNiPr₂", "what_changes": "the surface", "here": "hydroxylated α-Al₂O₃(0001), with 5.1 terminal OH and 5.1 bridging OH per nm²"}], "method": {"slab": "The slab was cut from the bulk crystal, with 4 Al–O₃–Al layers, of which the lowest is held. Water was split on it, at places that were sought with the learned potential PET-MAD and ranked in r²SCAN+rVV10. Its back has the same ending, which is held too. The cell has r²SCAN+rVV10's own lattice constants. For this record DFT relaxed all but the 56 held atoms of the slab's 182 (Al₅₆H₂₈O₉₈), in a periodic cell of 12.58 by 12.58 Å at 120° (1.37 nm²) that is 30 Å high.", "dft": "Plane-wave PAW DFT in our DFT code, with a cutoff of 540 eV (around which the plane waves fade out), the Γ point alone, Gaussian smearing of 0.01 eV and a dipole correction. Each gas is one molecule in a box, at the same cutoff. Structures were converged on r²SCAN+rVV10's own forces, to 0.03 eV/Å unless a doubt says otherwise, by our optimiser, in which a learned potential only chooses the next point. Each energy is then a single point with a search for lower electronic states, magnetic ones included. The values in HSE06-D3(BJ), rev-vdW-DF2, RPBE and ωB97M-V are such single points on r²SCAN+rVV10's structures, and not those methods' own minima or saddles. RPBE has no dispersion term, so can put a state that dispersion binds, as it does a large adsorbed molecule, far too high.", "search": "Paths were searched with the potential PET-MAD (PET-MAD-S 1.6, learned from r²SCAN without spin), with D3(BJ) added. From 8 choices of reacting atoms it relaxed 224 poses with the bonds half made, tried to climb from 32 of them to saddles, and drove the bonds from 20 other starts, and found 31 paths, repeats included. The choices were of these sorts: at an OH bonded to one Al, with that group's own hydrogen; at an OH bonded to three Al, with that group's own hydrogen; at an OH bonded to three Al, with the proton of a neighbour, an OH bonded to one Al; at an OH bonded to one Al, with the proton of a neighbour, an OH bonded to three Al; at an O atom bonded to three Al, with the proton of a neighbour, an OH bonded to three Al. A second learned potential made 186 further searches for saddles and relaxed 200 poses of the adsorbed gas. 6 of the lowest paths were then tried in DFT. The record gives one that runs downhill from the gas if there is one, and otherwise the lowest, preferring those without side reactions. Each saddle has a negative curvature in DFT, and was followed down on both sides. A lower path, or another reaction altogether, may exist. Any barrier between the gas and the path's start wasn't searched for in DFT.", "zero_point_terms": "They are harmonic, from the vibrations of 12 atoms at and around the reacting bonds, with all the others held. Each is for r²SCAN+rVV10's own states, and needn't suit a method whose value is between others. None is given for a value whose free molecule isn't wholly among those atoms.", "warnings": "The optimiser's points go through the program's interface for dynamics, which can warn of a trajectory's energy whenever the search jumps to an unrelated structure. A real change of electronic state at a given structure shows against its single point, and is then listed as a doubt."}, "known_errors": ["This sort of step missed our check against measurements. Against 4 measured apparent activation energies, of silanes with silica's OH and of water with Al–CH₃, with zero-point terms added, r²SCAN+rVV10 was off by 0.27 eV on average (31% of their mean size), and too low in 2. On the same structures the error was 0.26 eV (30%) in HSE06-D3(BJ), 0.28 eV (33%) in rev-vdW-DF2, 0.48 eV (56%) in RPBE. Of 5 differences over 0.3 eV between those cases, r²SCAN+rVV10 had the right sign in 3, and was off by 0.45 eV (55%) on average. One reference was measured in supercritical CO₂, and one is our slope through two measured rates. No barrier of a metal precursor, or on a nitride, was checked. As a rough test of energies, one molecule's ligand exchanges in r²SCAN+rVV10 released this share of a whole cycle's measured heat, which includes the film's condensation: 72% for Al₂O₃.", "In 97 random steps of this kind, searched with one potential, a second search with twice the tries found a path more than 0.1 eV lower, or one with no barrier, in 16, where barriers averaged 0.9 eV. Three slower ones hadn't ended, and neither search can find a mechanism that wasn't among its routes.", "On our structures, mostly of non-metals, VASP's single points repeated 133 of r²SCAN+rVV10's barriers to 0.008 eV on average (1% of their mean size), and 159 reaction energies to 0.012 eV (1%). A finer k-mesh moved such values by under 0.01 eV on average (under 1%), and by 0.17 eV at most.", "Energies are electronic ones, extrapolated to no smearing, with no zero-point, thermal or entropy terms and no spin–orbit coupling. They hold for this slab and coverage, and the slab's size wasn't varied for this case."], "reacting_bonds": {"site_and_mechanism": "at an OH bonded to one Al, with that group's own hydrogen", "bonds_to_form": ["H177–N190", "Si183–O170"], "bonds_to_break": ["O170–H177"], "bonds_free_to_break_or_stay": ["Si183–N190"]}, "outcome": "One saddle was found on the path.", "values": [{"quantity": "barrier", "definition": "The energy of the saddle less that of the adsorbed complex. The path itself starts 0.14 eV above the latter, and no barrier between those two was calculated.", "eV": {"r²SCAN+rVV10": 0.77, "HSE06-D3(BJ)": 0.77, "rev-vdW-DF2": 0.73, "RPBE": 0.77, "ωB97M-V": 0.89}, "agreement": "The slab's 4 methods with dispersion span 0.16 eV, or 21% of r²SCAN+rVV10's value.", "zero_point_term_to_add_eV": {"r²SCAN+rVV10": -0.11}}, {"quantity": "saddle's energy from the gas", "definition": "The energy of the saddle less that of the reactants apart. It's negative where the saddle lies below the gas's level.", "eV": {"r²SCAN+rVV10": 0.02, "HSE06-D3(BJ)": -0.02, "rev-vdW-DF2": 0.11, "RPBE": 1.13, "ωB97M-V": 0.13}, "agreement": "The slab's 4 methods with dispersion lie on both sides of zero, and span 0.15 eV."}, {"quantity": "reverse barrier", "definition": "The energy of the saddle less that of the path's end.", "eV": {"r²SCAN+rVV10": 1.48, "HSE06-D3(BJ)": 1.47, "rev-vdW-DF2": 1.36, "RPBE": 1.27, "ωB97M-V": 1.49}, "agreement": "The slab's 4 methods with dispersion span 0.13 eV, or 9% of r²SCAN+rVV10's value.", "zero_point_term_to_add_eV": {"r²SCAN+rVV10": -0.19}}, {"quantity": "largest rise", "definition": "Each method's own largest rise from one state to a later one, between the reactants and the products, among the states that it calculated. In r²SCAN+rVV10 it's from the adsorbed complex to the saddle.", "eV": {"r²SCAN+rVV10": 0.77, "HSE06-D3(BJ)": 0.77, "rev-vdW-DF2": 0.73, "RPBE": 1.13, "ωB97M-V": 0.89}, "agreement": "The slab's 4 methods with dispersion span 0.16 eV, or 21% of r²SCAN+rVV10's value.", "zero_point_term_to_add_eV": {"r²SCAN+rVV10": -0.11}}, {"quantity": "adsorption energy", "definition": "The energy of the adsorbed complex less that of the reactants apart. It's negative where the gas binds, before it reacts. Only places near the reacting sites were searched.", "eV": {"r²SCAN+rVV10": -0.75, "HSE06-D3(BJ)": -0.79, "rev-vdW-DF2": -0.62, "RPBE": 0.36, "ωB97M-V": -0.76}, "agreement": "The slab's 4 methods with dispersion agree on the sign, and span 0.17 eV, or 23% of r²SCAN+rVV10's value. RPBE, without dispersion, has the opposite sign to r²SCAN+rVV10."}, {"quantity": "reaction energy", "definition": "The energy of the products apart less that of the reactants apart. It's negative where the step releases energy. The surface after was relaxed from this path's end, and may not be in its lowest form.", "eV": {"r²SCAN+rVV10": -0.88, "HSE06-D3(BJ)": -0.92, "rev-vdW-DF2": -0.81, "RPBE": -0.76, "ωB97M-V": -0.86}, "agreement": "The slab's 4 methods with dispersion agree on the sign, and span 0.11 eV, or 12% of r²SCAN+rVV10's value. RPBE, without dispersion, has the same sign as r²SCAN+rVV10."}, {"quantity": "reaction energy before anything leaves", "definition": "The energy of the path's end less that of the reactants apart.", "eV": {"r²SCAN+rVV10": -1.46, "HSE06-D3(BJ)": -1.49, "rev-vdW-DF2": -1.25, "RPBE": -0.14, "ωB97M-V": -1.36}, "agreement": "The slab's 4 methods with dispersion agree on the sign, and span 0.24 eV, or 16% of r²SCAN+rVV10's value. RPBE, without dispersion, has the same sign as r²SCAN+rVV10."}, {"quantity": "desorption energy of what leaves", "definition": "The energy of the products apart less that of the path's end. It includes the surface's relaxation afterwards, and no barrier to it was searched for.", "eV": {"r²SCAN+rVV10": 0.58, "HSE06-D3(BJ)": 0.57, "rev-vdW-DF2": 0.44, "RPBE": -0.62, "ωB97M-V": 0.5}, "agreement": "The slab's 4 methods with dispersion agree on the sign, and span 0.14 eV, or 24% of r²SCAN+rVV10's value. RPBE, without dispersion, has the opposite sign to r²SCAN+rVV10."}], "rate_constants": {"about": "log₁₀ of rates in s⁻¹ over one saddle at one site, by harmonic transition-state theory. Each takes its method's energies, and r²SCAN+rVV10's quantum vibrations of the atoms that the zero-point terms cover, with those under 50 cm⁻¹ raised to that. The spread is that of the methods with dispersion. It isn't the whole error, since tunnelling, other paths, anharmonic motion and the other atoms' entropy are left out. None is given where a barrier is too low for the theory, or from a molecule that the method binds by under 3kT. They haven't been checked against measurements, and aren't rates of growth or etching.", "tables": [{"of": "From the adsorbed complex over the saddle. The molecule can desorb instead, so this doesn't rank gases by how readily they react.", "rates": [{"celsius": 100, "log10_per_second": {"r²SCAN+rVV10": 3.6, "HSE06-D3(BJ)": 3.6, "rev-vdW-DF2": 4.1, "RPBE": null, "ωB97M-V": 1.9}, "spread_in_decades": 2.2}, {"celsius": 200, "log10_per_second": {"r²SCAN+rVV10": 5.5, "HSE06-D3(BJ)": 5.5, "rev-vdW-DF2": 5.9, "RPBE": null, "ωB97M-V": 4.2}, "spread_in_decades": 1.7}, {"celsius": 300, "log10_per_second": {"r²SCAN+rVV10": 6.7, "HSE06-D3(BJ)": 6.8, "rev-vdW-DF2": 7.1, "RPBE": null, "ωB97M-V": 5.7}, "spread_in_decades": 1.4}, {"celsius": 400, "log10_per_second": {"r²SCAN+rVV10": 7.6, "HSE06-D3(BJ)": 7.6, "rev-vdW-DF2": 7.9, "RPBE": null, "ωB97M-V": 6.7}, "spread_in_decades": 1.2}]}, {"of": "Backwards from the path's end over the saddle. The molecule can desorb instead, so this doesn't rank gases by how readily they react.", "rates": [{"celsius": 100, "log10_per_second": {"r²SCAN+rVV10": -4.4, "HSE06-D3(BJ)": -4.3, "rev-vdW-DF2": -2.7, "RPBE": null, "ωB97M-V": -4.5}, "spread_in_decades": 1.8}, {"celsius": 200, "log10_per_second": {"r²SCAN+rVV10": -0.6, "HSE06-D3(BJ)": -0.5, "rev-vdW-DF2": 0.7, "RPBE": null, "ωB97M-V": -0.7}, "spread_in_decades": 1.4}, {"celsius": 300, "log10_per_second": {"r²SCAN+rVV10": 1.9, "HSE06-D3(BJ)": 2.0, "rev-vdW-DF2": 3.0, "RPBE": null, "ωB97M-V": 1.8}, "spread_in_decades": 1.2}, {"celsius": 400, "log10_per_second": {"r²SCAN+rVV10": 3.7, "HSE06-D3(BJ)": 3.7, "rev-vdW-DF2": 4.6, "RPBE": null, "ωB97M-V": 3.6}, "spread_in_decades": 1.0}]}]}, "notes": ["A separate search over sites and conformers found no product of this equation alone that lies more than 0.05 eV below this path's."], "states": {"about": "All of these are r²SCAN+rVV10's, unless a key names another method. An atom's number is its place in the cell, and a bonded neighbour is any atom within about 1.3 times the sum of the covalent radii, which at a saddle can be a mere contact. Energies count from the surface before the step, with any arriving gas far away. An imaginary wavenumber is from DFT's curvature along a direction that the optimiser's model gave, so its size is a lower limit. Stiff vibrations are the harmonic ones above 1300 cm⁻¹, of the atoms around the reacting bonds alone. A slab's gap and edges are those of the whole thin slab at its k-points, surface states and underside included, so they aren't the material's own. Where a molecule has no bound empty level, its LUMO is a state of its box. The dipole is the whole cell's, and is positive where its positive end is on top.", "in_order": [{"state": "the surface before the step", "is": "a minimum", "lengths_Å": {"O170–H177": 0.96}, "stiff_vibrations_per_cm": [3911], "bonded_neighbours_Å": {"O170": "H177 0.96, Al155 1.70", "H177": "O170 0.96"}, "bader_charges_e": {"O170": -1.44, "H177": 0.59}, "gap_eV": {"r²SCAN+rVV10": 5.73, "HSE06-D3(BJ)": 6.75}, "band_edges_from_the_vacuum_eV": {"r²SCAN+rVV10": {"highest_filled": -7.48, "lowest_empty": -1.75}, "HSE06-D3(BJ)": {"highest_filled": -8.34, "lowest_empty": -1.59}}, "dipole_e_Å": -0.01}, {"state": "the arriving gas", "is": "a molecule of SiC₆H₁₇N", "lengths_Å": {"Si183–N190": 1.72}, "stiff_vibrations_per_cm": [1375, 1408, 2146, 2210, 2216, 3000, 3030], "bonded_neighbours_Å": {"Si183": "H185 1.48, H186 1.48, H184 1.49, N190 1.72", "N190": "C188 1.47, C191 1.47, Si183 1.72"}, "bader_charges_e": {"Si183": 2.9, "N190": -1.54}, "homo_lumo_gap_eV": {"r²SCAN+rVV10": 4.97, "HSE06-D3(BJ)": 5.33}}, {"state": "the adsorbed complex", "is": "a minimum off the path, the lowest that was found with the gas whole, which may lie at another site", "energy_eV": -0.75, "lengths_Å": {"Si183–N190": 1.75, "N190–H177": 1.86, "Si183–O172": 2.71}, "stiff_vibrations_per_cm": [1371, 1398, 2194, 2200, 2237, 3005, 3031, 3374], "bonded_neighbours_Å": {"O172": "H179 0.96, Al156 1.71", "H177": "O170 0.98", "Si183": "H186 1.48, H184 1.48, H185 1.49, N190 1.75", "N190": "C188 1.48, C191 1.48, Si183 1.75"}, "bader_charges_e": {"O172": -1.44, "H177": 0.62, "Si183": 2.9, "N190": -1.5, "sum over the atoms from the gas": 0.04}, "gap_eV": {"r²SCAN+rVV10": 3.93, "HSE06-D3(BJ)": 4.75}, "dipole_e_Å": 0.25}, {"state": "the path's start", "is": "a minimum", "energy_eV": -0.61, "lengths_Å": {"H177–N190": 1.94, "Si183–O170": 3.14, "O170–H177": 0.97, "Si183–N190": 1.72}}, {"state": "the saddle", "is": "a saddle", "energy_eV": 0.02, "lengths_Å": {"H177–N190": 1.32, "Si183–O170": 2.04, "O170–H177": 1.17, "Si183–N190": 1.84}, "angles_deg": {"O170–H177–N190": 137, "Si183–N190–H177": 77, "H177–O170–Si183": 72, "N190–Si183–O170": 73}, "imaginary_wavenumber_per_cm": 1001, "bonded_neighbours_Å": {"O170": "H177 1.17, Al155 1.70, Si183 2.04", "H177": "O170 1.17, N190 1.32", "Si183": "H185 1.49, H186 1.50, H184 1.53, N190 1.84, O170 2.04", "N190": "H177 1.32, C191 1.49, C188 1.49, Si183 1.84"}, "bader_charges_e": {"O170": -1.57, "H177": 0.58, "Si183": 2.93, "N190": -1.43}, "gap_eV": {"r²SCAN+rVV10": 4.49, "HSE06-D3(BJ)": 5.28}, "dipole_e_Å": 0.35}, {"state": "the path's end", "is": "a minimum", "energy_eV": -1.46, "lengths_Å": {"H177–N190": 1.02, "Si183–O170": 1.64, "O170–H177": 2.5, "Si183–N190": 2.12}, "bonded_neighbours_Å": {"O170": "Si183 1.64, Al155 1.72", "H177": "N190 1.02", "Si183": "H185 1.48, H184 1.49, H186 1.61, O170 1.64, N190 2.12", "N190": "H177 1.02, C188 1.50, C191 1.51, Si183 2.12"}, "bader_charges_e": {"O170": -1.69, "H177": 0.39, "Si183": 2.97, "N190": -1.14}, "gap_eV": {"r²SCAN+rVV10": 4.84, "HSE06-D3(BJ)": 5.56}, "dipole_e_Å": 0.52}, {"state": "the surface after the step", "is": "a minimum", "lengths_Å": {"Si183–O170": 1.62}, "stiff_vibrations_per_cm": [2139, 2188, 2233], "bonded_neighbours_Å": {"O170": "Si183 1.62, Al155 1.70", "Si183": "H184 1.48, H185 1.49, H186 1.50, O170 1.62"}, "bader_charges_e": {"O170": -1.69, "Si183": 2.96}, "gap_eV": {"r²SCAN+rVV10": 5.74, "HSE06-D3(BJ)": 6.71}, "band_edges_from_the_vacuum_eV": {"r²SCAN+rVV10": {"highest_filled": -7.6, "lowest_empty": -1.87}, "HSE06-D3(BJ)": {"highest_filled": -8.41, "lowest_empty": -1.69}}, "dipole_e_Å": -0.11}, {"state": "the leaving gas", "is": "a molecule of C₆H₁₅N", "lengths_Å": {"H177–N190": 1.02}, "stiff_vibrations_per_cm": [1307, 1338, 1346, 1493, 2903, 3014, 3469], "bonded_neighbours_Å": {"H177": "N190 1.02", "N190": "H177 1.02, C191 1.46, C188 1.46"}, "bader_charges_e": {"H177": 0.33, "N190": -1.04}, "homo_lumo_gap_eV": {"r²SCAN+rVV10": 5.03, "HSE06-D3(BJ)": 5.45}}]}, "structures": {"about": "Positions in Å of the reacting groups and the atoms that hold them, with the vacuum along +z. The slab is periodic in its plane, so two bonded atoms may be printed a cell apart. The minima and saddles are r²SCAN+rVV10's.", "the path's start": "Al155 9.09 4.14 16.11; O170 8.62 3.84 17.72; H177 9.01 4.09 18.57; Si183 9.46 6.45 19.25; H184 10.01 7.73 19.79; H185 7.99 6.55 19.28; H186 9.93 6.37 17.84; C187 11.18 2.84 19.74; C188 11.25 4.36 19.68; C189 12.40 4.91 20.52; N190 9.95 4.98 20.02; C191 9.37 4.63 21.34; C192 9.18 5.85 22.23; C193 8.07 3.85 21.17; H194 11.01 2.48 20.75; H195 10.39 2.44 19.10; H196 12.13 2.43 19.39; H197 11.45 4.64 18.63; H198 12.28 4.63 21.57; H199 12.44 6.00 20.46; H200 13.35 4.50 20.16; H201 10.10 3.98 21.83; H202 8.43 6.53 21.82; H203 10.11 6.40 22.36; H204 8.82 5.54 23.22; H205 8.24 2.95 20.57; H206 7.67 3.56 22.14; H207 7.32 4.46 20.65", "the saddle": "Al155 9.12 4.16 16.09; O170 8.94 4.22 17.78; H177 9.35 3.98 18.85; Si183 8.92 5.95 18.86; H184 9.02 7.16 19.80; H185 7.47 6.05 18.54; H186 9.95 6.46 17.90; C187 11.56 3.35 20.53; C188 10.95 4.74 20.36; C189 11.20 5.63 21.57; N190 9.50 4.63 19.99; C191 8.59 4.12 21.06; C192 7.83 5.23 21.78; C193 7.62 3.11 20.46; H194 11.14 2.83 21.40; H195 11.39 2.74 19.65; H196 12.63 3.44 20.69; H197 11.43 5.20 19.49; H198 10.79 5.19 22.48; H199 10.77 6.62 21.43; H200 12.28 5.74 21.72; H201 9.22 3.61 21.78; H202 7.14 5.74 21.10; H203 8.50 5.98 22.19; H204 7.24 4.81 22.59; H205 8.16 2.28 19.99; H206 6.97 2.70 21.23; H207 6.99 3.57 19.69", "the path's end": "Al155 9.11 4.18 16.10; O170 9.02 4.01 17.81; H177 10.29 2.26 19.07; Si183 10.26 4.69 18.66; H184 11.68 4.33 18.41; H185 10.02 5.55 19.85; H186 10.34 5.95 17.66; C187 11.83 1.28 20.83; C188 11.52 2.75 20.59; C189 11.54 3.57 21.87; N190 10.24 2.93 19.84; C191 9.00 2.57 20.62; C192 8.23 3.79 21.09; C193 8.11 1.65 19.80; H194 11.09 0.81 21.49; H195 11.85 0.74 19.89; H196 12.80 1.18 21.31; H197 12.29 3.14 19.92; H198 10.82 3.20 22.61; H199 11.33 4.62 21.68; H200 12.53 3.50 22.33; H201 9.34 2.01 21.50; H202 7.82 4.34 20.24; H203 8.85 4.47 21.68; H204 7.40 3.46 21.71; H205 8.65 0.77 19.45; H206 7.26 1.33 20.40; H207 7.73 2.18 18.92"}, "run_times": ["search for the step's paths with the learned potential PET-MAD and D3(BJ) (207 atoms): 9,851 s on 16 vCPUs (AMD EPYC).", "first guesses at the step's saddles with the learned potential PET-MAD and D3(BJ) (207 atoms): 803 s on 16 vCPUs (AMD EPYC).", "searches for saddles and their ends with a learned potential, and not DFT, 3 runs (207 atoms): 47 to 324 s each on one shared H100.", "turning groups about their bonds, with no energies: 5 s on 4 vCPUs (AMD EPYC).", "relaxations with a learned potential, and not DFT, 2 runs (185 to 207 atoms): 49 to 62 s each on one shared H100.", "checks of the proposed structures with the learned potential PET-MAD and D3(BJ), 2 runs (207 atoms): 105 to 416 s each on 8 vCPUs (AMD EPYC, Intel Xeon).", "r²SCAN+rVV10 relaxation in our DFT code, with the learned potential PET-MAD choosing the steps, 10 runs (182 to 207 atoms): 47 to 208 s each on 16 vCPUs (AMD EPYC, Intel Xeon).", "r²SCAN+rVV10 single point in our DFT code, with a search for lower electronic states, 13 runs (182 to 207 atoms): 76 to 192 s each on 16 vCPUs (AMD EPYC, Intel Xeon).", "r²SCAN+rVV10 relaxation of a molecule in our DFT code, with the learned potential PET-MAD choosing the steps, 3 runs (22 to 25 atoms): 35 to 56 s each on 8 vCPUs (AMD EPYC).", "r²SCAN+rVV10 single point of a molecule in our DFT code, with a search for lower electronic states, 3 runs (22 to 25 atoms): 38 to 89 s each on 8 vCPUs (AMD EPYC, Intel Xeon).", "r²SCAN+rVV10 search for saddles and their ends in our DFT code, with the learned potential PET-MAD choosing the steps, 2 runs (207 atoms): 808 to 1,264 s each on 16 vCPUs (AMD EPYC, Intel Xeon).", "search for the lowest product with the learned potential PET-MAD and D3(BJ) (207 atoms): 788 s on 16 vCPUs (Intel Xeon).", "rev-vdW-DF2 single point of a molecule in our DFT code, with a search for lower electronic states, 2 runs (22 to 25 atoms): 30 to 37 s each on 8 vCPUs (AMD EPYC, AMD EPYC 9755).", "RPBE single point of a molecule in our DFT code, with a search for lower electronic states, 2 runs (22 to 25 atoms): 18 to 34 s each on 8 vCPUs (AMD EPYC, Intel Xeon).", "HSE06-D3(BJ) single point of a molecule in our DFT code, with a search for lower electronic states (25 atoms): 13 s on one H200.", "ωB97M-V single point of a molecule in our DFT code, with a search for lower electronic states (25 atoms): 18 s on one H200.", "HSE06-D3(BJ) single point of a molecule in our DFT code, with a search for lower electronic states (22 atoms): 13 s on one H100.", "ωB97M-V single point of a molecule in our DFT code, with a search for lower electronic states (22 atoms): 18 s on one H100.", "rev-vdW-DF2 single point in our DFT code, with a search for lower electronic states (182 atoms): 95 s on 16 vCPUs (Intel Xeon).", "RPBE single point in our DFT code, with a search for lower electronic states (182 atoms): 81 s on 16 vCPUs (Intel Xeon 6975P-C).", "HSE06-D3(BJ) single point in our DFT code, with a search for lower electronic states (182 atoms): 498 s on 16 vCPUs (Intel Xeon).", "ωB97M-V single point in our DFT code, with a search for lower electronic states (182 atoms): 1,274 s on 16 vCPUs (Intel Xeon).", "rev-vdW-DF2 single points on 4 structures in our DFT code, with a search for lower electronic states (207 atoms): 517 s on 16 vCPUs (Intel Xeon).", "RPBE single points on 4 structures in our DFT code, with a search for lower electronic states (207 atoms): 119 s on 16 vCPUs (AMD EPYC).", "HSE06-D3(BJ) single points on 4 structures in our DFT code, with a search for lower electronic states (207 atoms): 3,011 s on 16 vCPUs (Intel Xeon).", "ωB97M-V single points on 4 structures in our DFT code, with a search for lower electronic states (207 atoms): 135 s on one H100.", "r²SCAN+rVV10 force constants by finite differences in our DFT code, 5 runs (182 to 207 atoms): 155 to 1,800 s each on 16 vCPUs (AMD EPYC, Intel Xeon).", "r²SCAN+rVV10 force constants by finite differences in our DFT code, 2 runs (22 to 25 atoms): 371 to 403 s each on 8 vCPUs (AMD EPYC, Intel Xeon)."]}